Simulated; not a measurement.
{"formula": "YZrTaN3", "space_group": "P2_1/m", "property": "Bader charges", "method": {"name": "r²SCAN, with Bader's analysis of the density", "program": "our DFT code", "known_error": "In our tests on over 100 crystals, our DFT code's and VASP's mean charges of an element differed by 0.01 e in the median, and by about 0.3 e at most, in perchlorates, where our DFT code's match a calculation with all the electrons."}, "notes": ["A Bader charge is not an oxidation state: in a salt it's usually smaller, and in an alloy it also counts how the atoms share the space.", "Our own script averages the atoms' charges, and gives any maximum of the density on a bond between two like atoms of a non-metal or metalloid to those atoms.", "Electrons between the atoms, as in an electride, count as an atom's unless the density has a maximum there.", "The values leave out spin–orbit coupling."], "structure": {"cell": {"a": 5.625, "b": 3.234, "c": 8.376, "beta": 103.08}, "sites": [["Y", "2e", 0.1497, 0.25, 0.1894], ["Zr", "2e", 0.7325, 0.25, 0.4505], ["Ta", "2e", 0.3748, 0.25, 0.8648], ["N", "2e", 0.0589, 0.25, 0.6642], ["N", "2e", 0.5416, 0.25, 0.6577], ["N", "2e", 0.7575, 0.25, 0.008]], "relaxed_in": "r²SCAN", "starting_structure": "a calculated one from the Alexandria database"}, "values": {"mean_charges_e": {"Y": 1.9, "Zr": 2.02, "Ta": 1.64, "N": -1.85}, "mean_basin_volumes_Å3": {"Y": 12.4, "Zr": 11.8, "Ta": 12.9, "N": 12.4}}, "ground_state": {"method": "r²SCAN", "program": "our DFT code", "energy_above_hull_meV_per_atom": 49, "magnetic_order": "none"}, "run_times": {"this_property": ["Our DFT code, r²SCAN single point with Bader charges (12 atoms, 594 k-points): 13 s on 16 vCPUs (AMD EPYC)."]}}